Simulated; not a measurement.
{"formula": "Hf3Co2Ni", "space_group": "Cmmm", "property": "relaxed structure and formation energy", "method": {"name": "r²SCAN", "program": "our DFT code", "known_error": "On magnetic metals in our tests, it missed measured formation enthalpies by 0.08 eV per atom and volumes by 2% on average. Its competing phases and elements may have used any of our builds. Put on one zero, their energies agreed within 0.13 meV per atom in nine of ten, but about one magnetic run in fifty ended in another state."}, "notes": ["A learned potential took the relaxation's first steps, and DFT finished it. No distortion of lower symmetry was looked for, except any that an order of spins or orbitals brings, so the crystal may be unstable against one.", "The values with spin–orbit coupling rest on a further run, with no atom moved and the spins started along c. All the others leave it out. In our tests on six compounds, our DFT code and VASP differed by 0.01 eV per atom on average in the coupling's effect on the formation energy.", "The hull is built from a list of measured and predicted phases of these elements, in the same method. Most of those were relaxed by a learned potential and then loosely by DFT, which in a few left the potential's cell as it was.", "In our tests the cohesive energies of 22 transition metals missed by 0.4 eV per atom on average, and a compound carries its elements' errors in proportion.", "The states at the Fermi level are averaged over about 0.1 eV.", "A label such as Hf1 counts that element's sites, in the structure's order.", "The formation energy is relative to hcp Hf, ferromagnetic fcc Co (lower in r²SCAN than its usual form) and ferromagnetic fcc Ni.", "Our list of phases has no other structure of this formula, so none was compared.", "r²SCAN puts the magnetic metals Cr, Fe and Co too low in energy beside many of their compounds, so one that has been made can seem unstable, most of all where that element is among its competing phases. In our tests, the formation energies of CoSb, Co₂P, Zr₂Co, HfCo₂, FeGe, FeSi and Cr₃Si lay about 0.1 to 0.2 eV per atom above measured ones, but those of Pt's alloys with Cr or Fe (CrPt₃, FePt, FePt₃ and Fe₃Pt) lay about as far below.", "r²SCAN can give a metal moments that are too large, or that the real one lacks, and can choose the wrong order."], "caution": "Some of these results are doubtful; see the notes after them.", "structure": {"cell": {"a": 4.482, "b": 13.458, "c": 3.159}, "sites": [["Hf", "2a", 0, 0, 0], ["Hf", "4i", 0, 0.3331, 0], ["Co", "4j", 0, 0.1668, 0.5], ["Ni", "2c", 0.5, 0, 0.5]], "relaxed_in": "r²SCAN", "before_relaxation": {"source": "a calculated one from the Alexandria database", "space_group": "Cmmm", "cell": {"a": 4.486, "b": 13.447, "c": 3.134}, "sites": [["Hf", "2a", 0, 0, 0], ["Hf", "4i", 0, 0.3323, 0], ["Co", "4j", 0, 0.1681, 0.5], ["Ni", "2c", 0.5, 0, 0.5]]}}, "values": {"formation_energy_eV_per_atom": -0.381, "energy_above_hull_meV_per_atom": 61, "cohesive_energy_eV_per_atom": 5.91, "band_gap_eV": 0.0, "states_at_fermi_level_per_eV_per_atom": 0.61, "unenhanced_sommerfeld_coefficient_mJ_per_K2_per_mol_of_atoms": 1.44, "density_g_per_cm3": 12.41, "volume_Å3_per_atom": 15.88, "magnetic_order": "ferrimagnetic", "kind_of_order_is_decided_in_this_method": false, "net_moment_μB_per_formula_unit": 0.57, "formation_energy_with_spin_orbit_eV_per_atom": -0.391, "band_gap_with_spin_orbit_eV": 0.0, "states_at_fermi_level_with_spin_orbit_per_eV_per_atom": 0.6, "dimensions_of_bonding": 3, "is_polar": false, "nearest_neighbours_Å": {"Hf–Co": 2.74, "Hf–Ni": 2.74}, "neighbours": {"Hf1": "4 Ni at 2.74 Å, 4 Co at 2.74 Å and 6 Hf (2 at 3.16 and 4 at 3.17 Å)", "Hf2": "6 Co at 2.74 Å, 2 Ni at 2.75 Å and 6 Hf (2 at 3.16 and 4 at 3.17 Å)", "Co": "8 Hf at 2.74 Å, 4 Co (2 at 3.16 and 2 at 3.17 Å) and 2 Ni at 3.17 Å", "Ni": "8 Hf (4 at 2.74 and 4 at 2.75 Å), 2 Ni at 3.16 Å and 4 Co at 3.17 Å"}, "lowest_mixture_of_other_formulas": [{"formula": "HfCo", "space_group": "Pm-3m", "share_of_atoms": 0.667, "formation_energy_eV_per_atom": -0.412, "structure_is_from": "the Materials Project"}, {"formula": "HfNi", "space_group": "Cmcm", "share_of_atoms": 0.333, "formation_energy_eV_per_atom": -0.5, "structure_is_from": "the Materials Project"}], "energy_above_that_mixture_meV_per_atom": 61}, "notes_on_the_results": {"notes": ["The magnetic order is undecided, since the lowest states are too close to rank with confidence.", "In its magnetic order, a distortion shifts atoms by up to 0.02 Å, which is averaged out in the structure that is given."]}, "run_times": {"relaxation_and_ground_state": ["The learned potential PET-OMat, first guess at the structure, which DFT may not use (6 atoms): 6 s on 4 vCPUs (Intel Xeon).", "Our DFT code, r²SCAN single point (6 atoms, 96 k-points, spin-polarised): 3.4 min on 4 vCPUs (Intel Xeon).", "Our DFT code, r²SCAN relaxation, 6 runs (spin-polarised): from 16 s (6 atoms, 384 k-points, 6 steps) to 1.8 min (12 atoms, 480 k-points, 4 steps) on 16 vCPUs, summing to 5.0 min.", "Our DFT code, r²SCAN single point, 12 runs: from 13 s (6 atoms, 432 k-points, light settings) to 69 s (12 atoms, 216 k-points, spin-polarised, light settings) on 4 vCPUs (Intel Xeon), summing to 8.8 min.", "Our DFT code, r²SCAN single point, 8 runs (12 atoms, spin-polarised): from 11 s (240 k-points, light settings) to 75 s (480 k-points) on 16 vCPUs, summing to 4.4 min.", "Our DFT code, r²SCAN single point with band energies (12 atoms, 480 k-points, bands at 214 k-points, spin-polarised): 46 s on 16 vCPUs (AMD EPYC).", "Our DFT code, r²SCAN single point with density of states (12 atoms, 120 k-points, 960-point k-mesh for the density of states, spin-polarised): 26 s on 16 vCPUs (AMD EPYC).", "Our DFT code, r²SCAN+SOC single point with density of states (12 atoms, 120 k-points, 960-point k-mesh for the density of states): 74 s on 16 vCPUs (AMD EPYC).", "Together these used 4.0 vCPU-hours."]}}